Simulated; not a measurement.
{"formula": "MoSeS", "space_group": "P-3m1", "property": "shifts of the vibrations at Γ with pressure", "method": {"name": "harmonic modes at Γ, from force constants by displacements in r²SCAN+rVV10, in cells with 2% less and more volume, with the shape and atoms relaxed", "program": "The DFT code, with our own scripts for the modes and their slopes", "known_error": "In our tests on 14 insulators without moments, half of 62 measured slopes, all under 10 cm⁻¹ per GPa, were met within 0.4, and nine in ten within 1.1."}, "notes": ["A Grüneisen parameter is −d ln ν/d ln V, and a slope is that times the frequency over the bulk modulus, both at zero pressure and 0 K.", "Under 50 cm⁻¹ neither a Grüneisen parameter nor a slope counts as a value, since a small error in the forces can change them much.", "In our tests, two codes' Grüneisen parameters differed by up to 0.15 for lines above 170 cm⁻¹, and mostly by up to 0.4 for those from 90 to 150, and none under 90 was compared. For a line near 90 cm⁻¹ that pressure softens fast, they were −5.9 and −4.4.", "Polar modes are taken at their transverse frequencies."], "caution": "The crystal's structure or ground state is in some doubt; see the notes after the results.", "structure": {"cell": {"a": 3.241, "c": 12.871}, "sites": [["Mo", "2c", 0, 0, 0.2375], ["Se", "2d", "1/3", "2/3", 0.3688], ["S", "2d", "1/3", "2/3", 0.1193]], "relaxed_in": "r²SCAN+rVV10", "starting_structure": "a calculated one from the Materials Project"}, "values": {"highest_mode_slope_cm-1_per_GPa": 4.2, "highest_mode_gruneisen_parameter": 0.32, "least_gruneisen_parameter_of_modes_from_50_cm-1": 0.14, "modes": [{"frequency_cm-1": 21, "symmetry": "Eg", "allowed_in": "Raman", "gruneisen_parameter": null, "slope_cm-1_per_GPa": null, "kinetic_energy_and_motion": "Mo 47%, Se 38%, S 15%"}, {"frequency_cm-1": 43, "symmetry": "A1g", "allowed_in": "Raman", "gruneisen_parameter": null, "slope_cm-1_per_GPa": null, "kinetic_energy_and_motion": "Mo 47%, Se 38%"}, {"frequency_cm-1": 207, "symmetry": "Eu", "allowed_in": "infrared", "gruneisen_parameter": 0.17, "slope_cm-1_per_GPa": 1.0, "kinetic_energy_and_motion": "Se 58%, S 28%; stretches Mo–Se"}, {"frequency_cm-1": 208, "symmetry": "Eg", "allowed_in": "Raman", "gruneisen_parameter": 0.26, "slope_cm-1_per_GPa": 1.6, "kinetic_energy_and_motion": "Se 57%, S 27%, Mo 15%; stretches Mo–Se"}, {"frequency_cm-1": 293, "symmetry": "A2u", "allowed_in": "infrared", "gruneisen_parameter": 0.14, "slope_cm-1_per_GPa": 1.2, "kinetic_energy_and_motion": "Se 60%, Mo 21%, S 19%; stretches Mo–Se"}, {"frequency_cm-1": 297, "symmetry": "A1g", "allowed_in": "Raman", "gruneisen_parameter": 0.33, "slope_cm-1_per_GPa": 2.8, "kinetic_energy_and_motion": "Se 61%, Mo 21%, S 18%; stretches Mo–Se"}, {"frequency_cm-1": 352, "symmetry": "Eu", "allowed_in": "infrared", "gruneisen_parameter": 0.19, "slope_cm-1_per_GPa": 1.9, "kinetic_energy_and_motion": "S 57%, Mo 39%; stretches Mo–S"}, {"frequency_cm-1": 353, "symmetry": "Eg", "allowed_in": "Raman", "gruneisen_parameter": 0.24, "slope_cm-1_per_GPa": 2.5, "kinetic_energy_and_motion": "S 57%, Mo 38%; stretches Mo–S"}, {"frequency_cm-1": 441, "symmetry": "A2u", "allowed_in": "infrared", "gruneisen_parameter": 0.16, "slope_cm-1_per_GPa": 2.0, "kinetic_energy_and_motion": "S 66%, Mo 33%; stretches Mo–S"}, {"frequency_cm-1": 446, "symmetry": "A1g", "allowed_in": "Raman", "gruneisen_parameter": 0.32, "slope_cm-1_per_GPa": 4.2, "kinetic_energy_and_motion": "S 67%, Mo 31%; stretches Mo–S"}], "bulk_modulus_GPa": 35, "percent_change_of_axes_for_1_percent_of_volume": {"a": 0.08, "c": 0.84}}, "ground_state": {"method": "r²SCAN+rVV10", "program": "dft", "energy_above_hull_meV_per_atom": 16, "magnetic_order": "none"}, "notes_on_the_results": {"notes": ["A separate calculation of its harmonic spectrum, by frozen waves, found no imaginary mode at its own wavevectors.", "The remaining notes are on the crystal's structure and ground state.", "At its size, the gap in r²SCAN+rVV10 is typically 20 to 40% too narrow, by our tests, and can be under half the real one."]}, "run_times": {"this_property": ["r²SCAN+rVV10 relaxation in a fixed cell, 5 runs (6 atoms, 432 k-points): from 5 s (1 step) to 9 s (3 steps) on 16 vCPUs (AMD EPYC), summing to 37 s.", "r²SCAN+rVV10 finite-difference Γ-point phonons with their ground state, 3 runs (6 atoms, 225 k-points): 19 to 26 s each on 16 vCPUs (AMD EPYC), summing to 69 s.", "Together these used 28 vCPU-minutes."]}}